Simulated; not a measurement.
{"formula": "Li2ZnGeO4", "space_group": "Pmn2_1", "property": "Seebeck coefficient against doping and temperature", "of": {"carriers": "holes"}, "method": {"name": "Boltzmann equation at a constant relaxation time, on HSE06's bands with spin–orbit coupling, as our own script fitted them to its levels and r²SCAN's", "program": "The DFT code and BoltzTraP2 26.3.1", "known_error": "In our only tests with gaps over 1 eV in r²SCAN, on three oxides and TiCoSb, whose gaps reach 2.2 eV, it fell short of all 14 measured coefficients, typically by a third."}, "notes": ["BoltzTraP2 interpolated the bands from 113 k-points that symmetry leaves distinct, and misses further points near the edges by about 2 meV.", "Each mass is that of one parabolic band with as many holes and the same conductivity or Seebeck coefficient.", "The values without an axis are for grains of all orientations side by side.", "While one sign of carrier conducts, the coefficient depends on how the relaxation time changes with energy, and not on its length. The second set of values has scattering in proportion to the density of states, which in doped crystals missed measurements by more, nearly always falling short, and sometimes had the wrong sign.", "Doping only moves the Fermi level in the static crystal's bands, which is crude at 10²¹ per cm³. Phonon drag and polarons are left out, and whether the crystal can be so doped or so heated isn't calculated.", "The remaining notes are on the crystal's structure and ground state.", "The gap in r²SCAN is typically 20 to 30% too narrow, by our tests."], "caution": "Some of these results are doubtful; see the notes after them.", "values": {"net_doping_per_cm3": [1e+18, 1e+19, 1e+20, 1e+21], "seebeck_coefficient_microvolt_per_K": {"300 K": [714, 516, 324, 158], "600 K": [821, 623, 425, 234], "900 K": [870, 672, 474, 278]}, "seebeck_coefficient_with_scattering_by_density_of_states_microvolt_per_K": {"300 K": [597, 400, 214, 84], "600 K": [731, 533, 337, 155], "900 K": [799, 600, 403, 210]}, "seebeck_coefficient_by_axis_microvolt_per_K": {"a": {"300 K": [717, 519, 326, 164], "600 K": [831, 633, 436, 245], "900 K": [881, 683, 485, 289]}, "b": {"300 K": [735, 537, 343, 164], "600 K": [823, 625, 427, 232], "900 K": [867, 668, 470, 273]}, "c": {"300 K": [700, 502, 311, 148], "600 K": [810, 611, 414, 223], "900 K": [861, 663, 465, 269]}}, "conductivity_over_relaxation_time_1e18_per_ohm_m_s": {"300 K": [0.0086, 0.085, 0.83, 7.4], "600 K": [0.006, 0.06, 0.6, 5.6], "900 K": [0.0043, 0.043, 0.43, 4.1]}, "conductivity_over_relaxation_time_by_axis_1e18_per_ohm_m_s": {"a": {"300 K": [0.0091, 0.091, 0.89, 7.9], "600 K": [0.0068, 0.068, 0.67, 6.4], "900 K": [0.0051, 0.051, 0.51, 4.9]}, "b": {"300 K": [0.0059, 0.059, 0.59, 5.7], "600 K": [0.0045, 0.045, 0.45, 4.3], "900 K": [0.0032, 0.032, 0.32, 3.1]}, "c": {"300 K": [0.011, 0.11, 1.0, 8.5], "600 K": [0.0067, 0.067, 0.67, 6.1], "900 K": [0.0046, 0.046, 0.46, 4.3]}}, "fermi_level_below_the_valence_band_top_eV": {"300 K": [-0.14, -0.08, -0.02, 0.06], "600 K": [-0.36, -0.24, -0.12, 0.01], "900 K": [-0.61, -0.43, -0.25, -0.07]}, "conductivity_mass_in_electron_masses": {"300 K": [3.3, 3.3, 3.4, 3.8], "600 K": [4.7, 4.7, 4.7, 5.1], "900 K": [6.5, 6.5, 6.6, 6.9]}, "seebeck_mass_in_electron_masses": {"300 K": [5.5, 5.5, 5.7, 6.6], "600 K": [6.3, 6.3, 6.3, 6.4], "900 K": [6.2, 6.2, 6.2, 6.1]}, "highest_power_factor_over_relaxation_time_1e10_W_per_m_K2_s": {"300 K": 18, "600 K": 31, "900 K": 32}, "doping_at_that_power_factor_per_cm3": {"300 K": 1e+21, "600 K": 1e+21, "900 K": 1e+21}, "seebeck_coefficient_at_that_power_factor_microvolt_per_K": {"300 K": 158, "600 K": 234, "900 K": 278}, "gap_of_these_bands_eV": 5.04}, "structure": {"cell": {"a": 6.229, "b": 5.466, "c": 5.024}, "sites": [["Li", "4b", 0.2491, 0.1663, 0], ["Zn", "2a", 0, 0.3329, 0.4984], ["Ge", "2a", 0, 0.6701, 0.9941], ["O", "2a", 0, 0.3643, 0.1062], ["O", "2a", 0, 0.6699, 0.6437], ["O", "4b", 0.2307, 0.8248, 0.1091]], "relaxed_in": "r²SCAN", "starting_structure": "a calculated one from the Materials Cloud three-dimensional crystals database, as copied in the data set Massive Atomic Diversity"}, "ground_state": {"method": "r²SCAN", "program": "dft", "energy_above_hull_meV_per_atom": 0, "magnetic_order": "none"}, "notes_on_the_results": {"notes": ["The bands are r²SCAN's, corrected by a fit to HSE06's own levels at 41 k-points. Near the edges the fit misses a point that is left out of it by about 6 meV, on average.", "The bands have a gap of 5.04 eV, against a gap of 3.83 eV in r²SCAN with spin–orbit coupling.", "Within 0.3 eV of their top, the valence bands have maxima at Γ (one valley, shared by 2 bands), at the zone-boundary point k = (0, 0.5, 0) (one valley, in one spin–orbit branch, 0.14 eV lower), at a point near k = (0, 0, 0.28) (2 valleys, in one spin–orbit branch, 0.17 eV lower), at a point near k = (0, 0.35, 0) (2 valleys, in one spin–orbit branch, 0.18 eV lower) and further off at other points. Here k is in the reciprocal axes of the conventional cell. Valleys with a barrier of under 15 meV between them count as one. Where the coupling parts the spins, a valley that is named for a point may lie beside it.", "The highest power factor is sought among the dopings of 10¹⁷ to 10²¹ per cm³ that give the coefficient the carriers' own sign, and leave the Fermi level within 0.5 eV of the gap. At 300, 600 and 900 K it is still rising at one of those limits."]}, "run_times": {"this_property": ["r²SCAN+SOC single point with band energies, 5 runs (16 atoms, 54 k-points): from 9 s (bands at 5 k-points) to 21 s (bands at 54 k-points) on 16 vCPUs (AMD EPYC), summing to 77 s.", "Gaussian-process model of a hybrid's correction to the bands, 3 runs: 1 s each on 4 vCPUs (AMD EPYC), summing to 3 s.", "HSE06+SOC single point with band energies, 2 runs (16 atoms, 24 k-points, light settings): 93 s (bands at 13 k-points) and 1.9 min (bands at 18 k-points) on 16 vCPUs (AMD EPYC).", "BoltzTraP2, band interpolation and Boltzmann transport (16 atoms, 22 bands, 113 irreducible k-points): 8 s on 4 vCPUs (AMD EPYC).", "BoltzTraP2, band interpolation and search for valleys (16 atoms, 22 bands, 113 irreducible k-points): 2 s on 4 vCPUs (AMD EPYC).", "Together these used 77 vCPU-minutes."]}}